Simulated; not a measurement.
{"formula": "SrMg5Zn2", "space_group": "Immm", "property": "relaxed structure and formation energy", "method": {"name": "r²SCAN", "program": "dft", "known_error": "On alloys and other crystals with few anions or none in our tests, it missed measured formation enthalpies by 0.05 eV per atom and volumes by 1.5% on average. Its competing phases and elements may have used one too. Put on one zero, their energies agreed within 0.13 meV per atom in nine of ten, but about one magnetic run in fifty ended in another state."}, "notes": ["A learned potential took the relaxation's first steps, and DFT finished it. No distortion of lower symmetry was looked for, except any that an order of spins or orbitals brings, so the crystal may be unstable against one.", "The hull is built from a list of measured and predicted phases of these elements, in the same method. Most of those were relaxed by a learned potential and then loosely by DFT, which in a few left the potential's cell as it was.", "The states at the Fermi level are averaged over about 0.1 eV.", "A label such as Mg1 counts that element's sites, in the structure's order.", "Our list of phases has no other structure of this formula, so none was compared."], "values": {"formation_energy_eV_per_atom": -0.124, "energy_above_hull_meV_per_atom": 0, "cohesive_energy_eV_per_atom": 1.79, "band_gap_eV": 0.0, "states_at_fermi_level_per_eV_per_atom": 0.44, "unenhanced_sommerfeld_coefficient_mJ_per_K2_per_mol_of_atoms": 1.05, "density_g_per_cm3": 2.97, "volume_Å3_per_atom": 23.79, "magnetic_order": "none", "dimensions_of_bonding": 3, "is_polar": false, "nearest_neighbours_Å": {"Mg–Zn": 2.76, "Sr–Zn": 3.36}, "neighbours": {"Sr": "4 Zn at 3.36 Å and 8 Mg at 3.77 Å", "Mg1": "2 Zn at 2.76 Å (180° apart) and 8 Mg at 3.13 Å", "Mg2": "3 Zn (1 at 2.76 and 2 at 2.85 Å), 6 Mg at 3.09 to 3.36 Å and 2 Sr at 3.77 Å", "Zn": "7 Mg (3 at 2.76 and 4 at 2.85 Å) and 2 Sr at 3.36 Å"}, "lowest_mixture_of_other_formulas": [{"formula": "SrMg9Zn2", "space_group": "I4_1/amd", "share_of_atoms": 0.672, "formation_energy_eV_per_atom": -0.096, "structure_is_from": "Alexandria"}, {"formula": "SrMg2Zn", "space_group": "Cmcm", "share_of_atoms": 0.207, "formation_energy_eV_per_atom": -0.156, "structure_is_from": "Alexandria"}, {"formula": "SrMgZn5", "space_group": "Pnma", "share_of_atoms": 0.121, "formation_energy_eV_per_atom": -0.232, "structure_is_by_analogy": true}], "energy_above_that_mixture_meV_per_atom": 0}, "structure": {"cell": {"a": 4.287, "b": 8.303, "c": 10.691}, "sites": [["Sr", "2a", 0, 0, 0], ["Mg", "2d", 0.5, 0, 0.5], ["Mg", "8l", 0, 0.1858, 0.3427], ["Zn", "4j", 0.5, 0, 0.2418]], "relaxed_in": "r²SCAN", "before_relaxation": {"source": "a calculated one from the Alexandria database", "space_group": "Immm", "cell": {"a": 4.375, "b": 8.368, "c": 10.589}, "sites": [["Sr", "2a", 0, 0, 0], ["Mg", "2d", 0.5, 0, 0.5], ["Mg", "8l", 0, 0.1859, 0.3422], ["Zn", "4j", 0.5, 0, 0.2399]]}}, "notes_on_the_results": {"notes": ["The formation energy is relative to fcc Sr (ferromagnetic in r²SCAN, unlike the real metal; the moments lower it by about 8 meV per atom), hcp Mg and hcp Zn.", "The relaxed crystal is itself among the listed phases, one from Alexandria.", "No moments survive from a start with parallel spins."]}, "run_times": {"relaxation_and_ground_state": ["The learned potential PET-MAD, first guess at the structure, which DFT may not use (8 atoms): 9 s on 4 vCPUs (AMD EPYC).", "r²SCAN single point, 4 runs (8 atoms): from 10 s (288 k-points, light settings) to 21 s (540 k-points) on 4 vCPUs (AMD EPYC), summing to 61 s.", "r²SCAN relaxation, 2 runs (8 atoms): 13 s (288 k-points, 4 steps) and 26 s (540 k-points, 9 steps) on 16 vCPUs (AMD EPYC).", "r²SCAN single point with band energies (8 atoms, 288 k-points, bands at 193 k-points): 11 s on 16 vCPUs (Intel Xeon).", "Together these used 18 vCPU-minutes."]}}